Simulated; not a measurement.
{"formula": "Ti2MoFe5B2", "space_group": "P4/mbm", "property": "electric field gradients and quadrupole couplings", "method": {"name": "r²SCAN", "program": "dft", "known_error": "In our tests on 74 crystals, 83 quadrupole couplings of various elements lay typically 10% from the measured ones, and within 25% four times in five, though small ones can be far off."}, "notes": ["The gradients are for atoms at rest. Vzz is the tensor's principal value of largest size. A coupling is the size of eQVzz/h, for the isotope's tabulated quadrupole moment Q (Stone, IAEA, INDC(NDS)-0833, 2021). A site's number counts its element's sites in the structure's order.", "The remaining notes are on the crystal's structure and ground state.", "r²SCAN puts the magnetic metals Cr, Fe and Co too low in energy beside many of their compounds, so one that has been made can seem unstable, most of all where that element is among its competing phases."], "caution": "Some of these results are doubtful; see the notes after them.", "values": {"sites": {"Ti": {"Vzz_1e21_V_per_m2": 0.82, "asymmetry": 0.79, "isotope": "49Ti", "quadrupole_coupling_size_MHz": 4.92, "highest_NQR_line_MHz": 0.985}, "Mo": {"Vzz_1e21_V_per_m2": -3.23, "asymmetry": 0.0, "isotope": "95Mo", "quadrupole_coupling_size_MHz": 1.72, "highest_NQR_line_MHz": 0.516}, "Fe1": {"Vzz_1e21_V_per_m2": 6.15, "asymmetry": 0.42}, "Fe2": {"Vzz_1e21_V_per_m2": 4.15, "asymmetry": 0.57}, "B": {"Vzz_1e21_V_per_m2": -0.1, "asymmetry": 0.08, "Vzz_axis": "along c", "isotope": "11B", "quadrupole_coupling_size_MHz": 0.097, "highest_NQR_line_MHz": 0.048}}}, "structure": {"cell": {"a": 8.631, "c": 2.869}, "sites": [["Ti", "4g", 0.174, 0.674, 0], ["Mo", "2a", 0, 0, 0], ["Fe", "2c", 0, 0.5, 0.5], ["Fe", "8j", 0.0706, 0.2179, 0.5], ["B", "4g", 0.3797, 0.8797, 0]], "relaxed_in": "r²SCAN", "starting_structure": "a calculated one from the Alexandria database"}, "ground_state": {"method": "r²SCAN", "program": "dft", "energy_above_hull_meV_per_atom": 192, "magnetic_order": "none"}, "notes_on_the_results": {"notes": ["By Löwdin's projections, B's p orbital along the axis of Vzz holds 0.92 electrons, and the two across it 0.98 each on average. These counts move charge from anions to cations, so they compare only between sites with like neighbours, and to about 0.03 electron. In our tests an imbalance of under 0.2 electron followed the gradient poorly.", "At Ti, Mo, Fe1 and Fe2, a coarser mesh of k-points may change the gradient by up to a quarter, or by 0.04 × 10²¹ V/m² where it is small."]}, "run_times": {"this_property": ["r²SCAN single point with electric field gradients (20 atoms, 864 k-points): 33 s on 16 vCPUs (Intel Xeon).", "r²SCAN single point with electric field gradients (20 atoms, 384 k-points): 58 s on 4 vCPUs (Intel Xeon).", "r²SCAN single point (20 atoms, 384 k-points): 76 s on 4 vCPUs (Intel Xeon).", "Together these used 18 vCPU-minutes."]}}